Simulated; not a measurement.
{"formula": "HfCr2Al4", "space_group": "I4/mmm", "property": "altermagnetism and spin splitting", "method": {"name": "r²SCAN", "program": "dft", "known_error": "Its classing of a given order agreed with a second analysis for all 137 antiferromagnets in our tests, so it is as sure as the calculated order and structure."}, "notes": ["The values leave out spin–orbit coupling.", "The remaining notes are on the crystal's structure and ground state.", "r²SCAN puts the magnetic metals Cr, Fe and Co too low in energy beside many of their compounds, so one that has been made can seem unstable, most of all where that element is among its competing phases.", "r²SCAN can give a metal moments that are too large, or that the real one lacks, and can choose the wrong order."], "structure": {"cell": {"a": 6.573, "c": 5.075}, "sites": [["Hf", "2a", 0, 0, 0], ["Cr", "4d", 0, 0.5, 0.25], ["Al", "8h", 0.3047, 0.3047, 0]], "relaxed_in": "r²SCAN", "starting_structure": "a calculated one from the Alexandria database"}, "values": {"is_altermagnet": false, "largest_spin_moment_within_a_sphere_μB": 2.75}, "ground_state": {"method": "r²SCAN", "program": "dft", "energy_above_hull_meV_per_atom": 81, "magnetic_order": "antiferromagnetic"}, "notes_on_the_results": {"notes": ["In the calculated order, spins are opposed in all of the Cr–Cr pairs at 2.54 Å. The real crystal's pattern can be another.", "It isn't an altermagnet, since a translation takes one spin's atoms to the other's, which makes the two spins' bands the same at every k-point. None of the orders that were searched is one."]}}